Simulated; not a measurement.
{"formula": "Pd", "space_group": "Fm-3m", "property": "phonon-limited electrical resistivity", "method": {"name": "An attempt at harmonic phonons and their coupling to each spin's electrons by linear response in PBEsol, without spin–orbit coupling", "program": "dft", "known_error": "It leaves out magnons and disorder of the spins, and in our tests it gave 0.24 to 0.79 times the measured resistivities of seven magnets that are ordered at 300 K, and Fe's current a polarisation of 21%, against 77% measured in a film (arXiv:2412.20531)."}, "notes": ["It's in PBEsol since the DFT code's linear response in r²SCAN doesn't take magnets."], "caution": "The crystal's structure or ground state is in some doubt; see the notes after the results.", "values": {"resistivity_300K_microohm_cm": null}, "structure": {"cell": {"a": 3.912}, "sites": [["Pd", "4a", 0, 0, 0]], "relaxed_in": "r²SCAN", "starting_structure": "a measured one from the Crystallography Open Database"}, "measured": ["The measured resistivity is 10.54 μΩ cm, at 293 K (quoted by Wikipedia).", "A measured resistivity includes scattering by defects, and in a magnet by spins."], "ground_state": {"method": "r²SCAN", "program": "dft", "energy_above_hull_meV_per_atom": 0, "magnetic_order": "ferromagnetic"}, "notes_on_the_results": {"notes": ["No value is given. PBEsol loses its moments, so the response would be of another state than the ground state's.", "The remaining notes are on the crystal's structure and ground state.", "Learned potentials relaxed some other structures of this formula and put them higher, and DFT didn't calculate them, so one may still be lower.", "DFT often gives a metal weak moments that the real one lacks, so this one's may not be real."]}, "run_times": {"this_property": ["PBEsol single point (1 atom, 8×8×8 k-mesh, spin-polarised): 4 s on 4 vCPUs (Intel Xeon).", "PBEsol relaxation, 3 runs (1 atom): from 3 s (18×18×18 k-mesh, 5 steps) to 8 s (24×24×24 k-mesh, spin-polarised, 2 steps) on 4 vCPUs (Intel Xeon), summing to 17 s.", "Together these used 84 vCPU-seconds."]}}